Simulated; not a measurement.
{"formula": "Na3Cd2PdO6", "space_group": "C2/m", "property": "electric field gradients and quadrupole couplings", "method": {"name": "r²SCAN", "program": "dft", "known_error": "In our tests on 74 crystals, none a known magnet or with a U, 83 quadrupole couplings lay typically 10% from the measured ones, but small ones can be far off, and in four salts with nearly degenerate d orbitals Fe's Mössbauer splittings were mostly 1.6 to 3 times too large."}, "notes": ["The gradients are for atoms at rest. Vzz is the tensor's principal value of largest size. A coupling is the size of eQVzz/h, for the isotope's tabulated quadrupole moment Q (Stone, IAEA, INDC(NDS)-0833, 2021). A site's number counts its element's sites in the structure's order.", "The gradients are those of the magnetic state, whose order, uneven filling of the orbitals or slight distortion can give a site a gradient or an asymmetry that the structure's symmetry forbids. Where it makes a site's atoms differ, the largest is given. An NQR line leaves out the hyperfine field of that order, which would split it.", "The remaining notes are on the crystal's structure and ground state.", "Without a U, r²SCAN can turn an insulating oxide or halide with moments into a metal.", "r²SCAN can give a metal moments that are too large, or that the real one lacks, and can choose the wrong order."], "caution": "Some of these results are doubtful; see the notes after them.", "values": {"sites": {"Na1": {"Vzz_1e21_V_per_m2": 1.86, "asymmetry": 0.83, "Vzz_axis": "at 89° to its shortest bond (to O)", "isotope": "23Na", "quadrupole_coupling_size_MHz": 4.69, "highest_NQR_line_MHz": 2.6}, "Na2": {"Vzz_1e21_V_per_m2": -1.1, "asymmetry": 0.15, "Vzz_axis": "at 15° to its shortest bond (to O)", "isotope": "23Na", "quadrupole_coupling_size_MHz": 2.78, "highest_NQR_line_MHz": 1.39}, "Cd": {"Vzz_1e21_V_per_m2": 6.29, "asymmetry": 0.19}, "Pd": {"Vzz_1e21_V_per_m2": null}, "O1": {"Vzz_1e21_V_per_m2": 8.41, "asymmetry": 0.27, "isotope": "17O", "quadrupole_coupling_size_MHz": 5.21, "highest_NQR_line_MHz": 1.54}, "O2": {"Vzz_1e21_V_per_m2": 9.32, "asymmetry": 0.24, "isotope": "17O", "quadrupole_coupling_size_MHz": 5.77, "highest_NQR_line_MHz": 1.71}}}, "structure": {"cell": {"a": 5.652, "b": 9.75, "c": 5.649, "beta": 110.07}, "sites": [["Na", "2a", 0, 0, 0], ["Na", "4g", 0, 0.3331, 0], ["Cd", "4h", 0, 0.1677, 0.5], ["Pd", "2d", 0, 0.5, 0.5], ["O", "4i", 0.2759, 0, 0.709], ["O", "8j", 0.2202, 0.3515, 0.718]], "relaxed_in": "r²SCAN", "starting_structure": "a calculated one from the Alexandria database"}, "ground_state": {"method": "r²SCAN", "program": "dft", "energy_above_hull_meV_per_atom": 22, "magnetic_order": "ferromagnetic"}, "notes_on_the_results": {"notes": ["In 10²¹ V/m², Vzz comes out as +2.0 (asymmetry 0.09) at Pd. That isn't given as a value, since it's what is left of large parts that cancel, on which our codes have disagreed.", "At Cd, O1 and O2, a coarser mesh of k-points may change the gradient by up to a quarter, or by 0.04 × 10²¹ V/m² where it is small.", "Where the asymmetry is near 1, Vzz's sign and axis say little.", "The remaining notes are on the crystal's structure and ground state.", "The ground state's Fermi level lies about 0.4 eV below a gap of about 1.7 eV, with 1 hole between them for every 12 atoms."]}, "run_times": {"this_property": ["r²SCAN single point with electric field gradients, 2 runs (12 atoms, spin-polarised): 31 s (600 k-points) and 50 s (1,452 k-points) on 16 vCPUs."]}}